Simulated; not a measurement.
{"formula": "MgCd4O5", "space_group": "I-4", "property": "refractive index and optical absorption", "method": {"name": "r²SCAN by independent particles, moved to HSE06's gap, without excitons, local fields, phonons or spin–orbit coupling", "program": "dft", "known_error": "In our tests on 54 crystals with direct gaps over 1.2 eV, it missed the refractive index measured below the gap by 3% on average, while Abbe numbers were about a quarter too high, and absorption near the edge was often only half the measured."}, "notes": ["The onsets share the error of HSE06's gap. In our tests on 31 oxides and halides of Zn, Cd, Ga, In, Ge, Sn or Sb, HSE06's gap was nearly always narrower than the measured one, by 0.55 eV on average.", "The remaining notes are on the crystal's structure and ground state.", "Another structure of this formula, one from Alexandria in space group I4/m, lies 56 meV per atom below the crystal.", "The gap of an oxide of Zn, Cd, In or tetravalent Sn in r²SCAN is often half the real one."], "caution": "Some of these results are doubtful; see the notes after them.", "structure": {"cell": {"a": 7.829, "c": 4.982}, "sites": [["Mg", "2a", 0, 0, 0], ["Cd", "8g", 0.1029, 0.2948, 0.5019], ["O", "2c", 0, 0.5, 0.25], ["O", "8g", 0.0898, 0.8146, 0.7725]], "relaxed_in": "r²SCAN", "starting_structure": "a calculated one, made by putting other elements into a structure from the Materials Project or the Crystallography Open Database and relaxing it with the learned potential PET-OMat"}, "values": {"refractive_index_at_long_wavelengths": 2.1, "electronic_permittivity": 4.4, "refractive_index_at_589_nm": 2.24, "refractive_index_at_589_nm_by_polarisation": {"across c": 2.23, "along c": 2.26}, "birefringence_at_long_wavelengths": 0.005, "birefringence_at_589_nm": 0.029, "abbe_number": null, "onset_of_direct_absorption_at_1_per_μm_eV": 1.64, "onset_above_band_gap_eV": 0.01, "onset_of_direct_absorption_at_10_per_μm_eV": 2.23, "direct_absorption_at_589_nm_per_μm": 9.2, "efficiency_of_an_ideal_solar_cell_0.5_μm_thick_by_direct_absorption_percent": 29.7}, "ground_state": {"method": "r²SCAN", "program": "dft", "energy_above_hull_meV_per_atom": 102, "magnetic_order": "none"}, "notes_on_the_results": {"notes": ["Every transition is moved up by 0.95 eV, which makes the least direct gap 1.63 eV, as in HSE06. That is also its band gap.", "The transition across r²SCAN's least direct gap, at Γ, is allowed: its Kane energy 2|p|²/m is 2.6 eV, as a mean over polarisations (3.9 across c and 0.00 along c). That is summed over the 2 transitions within about 0.03 eV of the lowest. Another strong transition lies only 0.04 eV higher, and isn't counted.", "The polarisations' onsets lie close together: their spread, from where one reaches 1 per μm to where all do, is 0.04 eV.", "Up to 9 eV, the mean ε₂, smoothed, has a peak of 1.9 at 2.3 eV.", "Light of 589 nm lies above the direct gap, so the index there is the real part of a complex one, which we haven't tested and which can change fast with the wavelength. The mean index doesn't rise from 656 nm to 486, where it is 2.36 and 2.09, so it has no Abbe number.", "Sunlight (AM1.5G) offers 24.6 mA/cm² above the band gap of 1.63 eV, of which a film 500 nm thick on a mirror, with no reflection at its front, absorbs 24.2. With only the radiative loss of a perfect absorber with that gap, a film's efficiency would be 29.7%. That is as uncertain as the absorption near the edge.", "The shift exceeds the gap that it corrects, so the strength of the absorption near the edge is uncertain."]}, "run_times": {"this_property": ["HSE06 single point (10 atoms, 6×6×6 k-mesh): 32 s on 16 vCPUs (AMD EPYC).", "r²SCAN single point with independent-particle optics, 2 runs (10 atoms, 256 k-points): 24 s (1 k-point for the optics, 14 empty bands) and 8.1 min (33 empty bands) on 4 vCPUs (AMD EPYC).", "Together these used 43 vCPU-minutes."]}}